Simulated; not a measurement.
{"formula": "SrAg5Ge2", "space_group": "Immm", "property": "orbital make-up of the electronic states", "method": {"name": "r²SCAN, with Löwdin's projections of the states", "program": "our DFT code", "known_error": "In our tests on 61 crystals, our DFT code and VASP agreed within 0.05 eV on a centre and 1 point on a share nine times in ten, but another choice of orbitals often changes a share by 10 to 60% of itself, and typically moves a centre by 0.1 eV, or by 0.3 for an early metal's d and 0.7 for a metal's p."}, "notes": ["Our DFT code projects the states on free atoms' orbitals, made orthogonal by Löwdin's method, and our own script averages over energy, so counts and shares are approximate.", "A shell's centre is the mean energy of the middle 80% of its filled states, over all its element's atoms, and its marks are the means around their 10% and 90% points. Its count includes its share of the bonds, so a formally empty shell has one too.", "Energies are from the Fermi level, and states are counted down to −12 eV, or −17 for Ge 4s and Ge 4p. A shell may have gaps between its marks, so its centre is a mean and needn't be a level. Weight in a distant band can pull a mark far out, and the centre too.", "Densities of states are of both spins, and are converged to about 5%, except beside narrow peaks and in dips. Those at the Fermi level are averaged over about 0.1 eV, so beside a steep edge they take in its tail.", "The rest of the states lies in shells that aren't named, such as most elements' outer s, or in no orbital, as between the atoms. Most metals' empty p shells aren't projected on, so their neighbours' counts and shares take in part of that weight.", "The empty d shell of Sr is projected on for the shares, and not for the counts.", "The d shell of Sr is wide enough to take in part of the neighbours' states, so its weight at the Fermi level can be too high."], "structure": {"cell": {"a": 4.381, "b": 7.613, "c": 9.877}, "sites": [["Sr", "2a", 0, 0, 0], ["Ag", "2d", 0.5, 0, 0.5], ["Ag", "8l", 0, 0.1827, 0.3499], ["Ge", "4j", 0.5, 0, 0.241]], "relaxed_in": "r²SCAN", "starting_structure": "a calculated one from the Alexandria database"}, "values": {"filled_shells": {"Ag 4d": {"electrons_per_atom": 9.8, "centre_eV": -4.89, "lower_mark_eV": -5.9, "upper_mark_eV": -3.8}, "Ge 4s": {"electrons_per_atom": 1.6, "centre_eV": -8.63, "lower_mark_eV": -9.9, "upper_mark_eV": -2.8}, "Ge 4p": {"electrons_per_atom": 3.5, "centre_eV": -2.67, "lower_mark_eV": -5.9, "upper_mark_eV": -0.5}}, "states_at_the_fermi_level_per_eV_per_atom": 0.31, "mean_states_per_eV_per_atom_in_ranges_from_the_fermi_level": {"−1.5 to 0 eV": 0.41, "−0.3 to 0 eV": 0.36, "0 to 0.3 eV": 0.29, "0 to 1.5 eV": 0.28}, "shares_at_the_fermi_level_percent": {"Ge 4p": 46, "Sr 4d": 16, "Ag 4d": 12, "Ge 4s": 3, "the rest": 23}, "states_at_the_fermi_level_per_eV_per_atom_of_its_element": {"Sr 4d": 0.39, "Ag 4d": 0.06, "Ge 4s": 0.038, "Ge 4p": 0.57}}, "ground_state": {"method": "r²SCAN", "program": "our DFT code", "energy_above_hull_meV_per_atom": 94, "magnetic_order": "none"}, "notes_on_the_results": {"notes": ["Within 1.5 eV of the Fermi level the density of states, per eV and atom and averaged over about 0.1 eV, is highest (0.51) at −0.85 eV. It stays above half of that from −2.03 to +1.23 eV, which reaches beyond those 1.5 eV. Within 1.5 eV of the Fermi level it is lowest (0.23) at the upper end of that range."]}, "run_times": {"this_property": ["Our DFT code, r²SCAN single point with density of states, 2 runs (8 atoms, 9×9×9 k-mesh, 17×17×17 k-mesh for the density of states): 32 to 38 s each on 16 vCPUs (AMD EPYC).", "Of these, the runs added for the analysis of the shells (methods run: r²SCAN) used 8.5 vCPU-minutes.", "Of these, the runs added for the analysis of the Fermi level (methods run: r²SCAN) used 10 vCPU-minutes.", "A calculation may also rest on runs that weren't added for it."]}}